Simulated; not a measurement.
{"formula": "CoV2O6", "space_group": "P-1", "property": "surface energy and band edges", "of": {"face": "(0 1 0)", "termination": "3 O, with V at 0.40 Å beneath it as cut"}, "method": {"name": "r²SCAN+U (U = 2.3 eV on Co and 1 eV on V) on a slab, with HSE06 for the band edges that are marked so", "program": "dft", "known_error": "Magnets with a gap are untested, and on ten faces of other crystals ionisation energies were on average 0.8 eV too low in r²SCAN and 0.4 eV off in HSE06, and up to 1.7 and 1.1 too low. No slab in those tests had a U."}, "notes": ["The slab was started in the crystal's magnetic order, and no other was tried at the face.", "The moments are sizes, for each element's outermost atoms, however deep those lie. Each is within a sphere whose radius is about 0.4 of its atom's shortest bond, so a change in that bond at the face changes the value by that alone.", "The cut breaks 14.1 V–O (1.67 to 2.13 Å) bonds per nm², for the two new faces together.", "In the slab's middle, the orbitals that have a U started from the crystal's own filling. Near its faces they went on from a thinner slab's, which had started from that too. The free atoms were slightly shaken. The outer ions' other fillings weren't searched, and one may lie lower.", "The slab is bare and stoichiometric. A learned potential (PET-OMat) chose its cut and starting positions, from which r²SCAN+U relaxed it, with its middle held. A reconstruction may have been missed.", "The remaining notes are on the crystal's structure and ground state.", "In our tests on oxides, the gap in r²SCAN with a U missed measured ones by 0.5 eV on average, and was about as often too wide as too narrow.", "r²SCAN+U can choose the wrong magnetic order, or give one to a crystal that really has none."], "caution": "Some of these results are doubtful; see the notes after them.", "structure": {"cell": {"a": 4.799, "b": 7.198, "c": 8.866, "alpha": 102.11, "beta": 90.15, "gamma": 93.88}, "sites": [["Co", "1a", 0, 0, 0], ["Co", "2i", 0.0137, 0.0143, 0.6671], ["V", "2i", 0.1196, 0.5823, 0.7632], ["V", "2i", 0.4545, 0.7121, 0.1066], ["V", "2i", 0.4583, 0.7122, 0.4687], ["O", "2i", 0.1076, 0.8211, 0.8009], ["O", "2i", 0.172, 0.8446, 0.1405], ["O", "2i", 0.173, 0.8438, 0.48], ["O", "2i", 0.2029, 0.5237, 0.2536], ["O", "2i", 0.2981, 0.5252, 0.5858], ["O", "2i", 0.2976, 0.5273, 0.9224], ["O", "2i", 0.3412, 0.1686, 0.3936], ["O", "2i", 0.3443, 0.1676, 0.9897], ["O", "2i", 0.3654, 0.2171, 0.7011]], "relaxed_in": "r²SCAN+U (U = 2.3 eV on Co and 1 eV on V)", "starting_structure": "a measured one from the Crystallography Open Database", "slab": {"atoms": 81, "thickness_A": 21.1, "surface_cell": {"a": 4.8, "b": 8.87, "gamma": 89.8}}}, "values": {"surface_energy_J_per_m2": 0.51, "ionisation_energy_eV": 7.49, "electron_affinity_eV": 5.59, "ionisation_energy_hse06_eV": 7.93, "electron_affinity_hse06_eV": 5.27, "gap_at_face_eV": 1.9, "tensile_surface_stress_averaged_over_directions_N_per_m": -0.4, "outer_atoms_move_out_from_slab_middle_A": {"O": {"least": -0.58, "greatest": 0.36}}, "moment_within_spheres_of_topmost_atoms_μB": {"Co": 2.5}, "their_moment_within_spheres_in_the_crystal_μB": {"Co": 2.58}}, "ground_state": {"method": "r²SCAN+U", "program": "dft", "energy_above_hull_meV_per_atom": 0, "magnetic_order": "ferromagnetic", "kind_of_order_is_decided_in_this_method": false}, "notes_on_the_results": {"notes": ["Relaxing forms new V–O bonds of 1.80 Å in place of severed ones.", "It moves O atoms by up to 2.8 Å, so the values are of a face that has rearranged, and may no longer end as it was cut.", "In HSE06 the crystal and the slab may have their open shells in different states, so its band edges are less sure.", "Another cut of this face gives 0.51 J/m².", "The remaining notes are on the crystal's structure and ground state.", "The magnetic order is undecided, since the lowest states are too close to rank with confidence."]}, "run_times": {"this_property": ["The learned potential PET-OMat, first guess at the structure, which DFT may not use (27 atoms): 13 s on 4 vCPUs (AMD EPYC).", "The learned potential PET-OMat, screening and relaxations of candidate slabs, 4 runs: from 2.9 min (at most 96 atoms, 1 face) to 10 min (at most 96 atoms, 12 faces) on 16 vCPUs (AMD EPYC), summing to 26 min.", "r²SCAN+U relaxation in a fixed cell, 11 runs (spin-polarised): from 64 s (27 atoms, 54 k-points, 7 steps) to 10 min (54 atoms, 8 k-points, cell with vacuum, 21 steps) on 16 vCPUs (AMD EPYC), summing to 46 min.", "r²SCAN+U single point, 15 runs (spin-polarised): from 18 s (27 atoms, 60 k-points) to 4.5 min (135 atoms, 9 k-points, cell with vacuum) on 16 vCPUs (AMD EPYC), summing to 23 min.", "r²SCAN+U single point with band energies, 5 runs (spin-polarised): from 13 s (27 atoms, 30 k-points, bands at 1 k-point) to 9.8 min (135 atoms, 9 k-points, bands at 20 k-points, cell with vacuum) on 16 vCPUs (AMD EPYC), summing to 28 min.", "HSE06 single point with band energies (27 atoms, 30 k-points, bands at 4 k-points, spin-polarised): 2.0 min on 16 vCPUs (AMD EPYC).", "HSE06 single point, 2 runs (54 atoms, 6 k-points, spin-polarised, cell with vacuum): 1.7 to 2.3 h each on 16 vCPUs (AMD EPYC).", "HSE06 single point, 2 runs (81 atoms, 4 k-points, spin-polarised, cell with vacuum): 4.3 to 7.1 h each on 32 vCPUs (AMD EPYC).", "HSE06 single point, with its SCF unconverged (81 atoms, 4 k-points, spin-polarised, cell with vacuum): 12 min on 32 vCPUs (AMD EPYC).", "Together these used 468 vCPU-hours.", "These runs were for 4 cuts of its faces together."]}}